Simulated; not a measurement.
{"formula": "GaAlTe3", "space_group": "Cc", "property": "point defect", "of": {"defect": "Te vacancy", "site": ["Te", "4a", 0.3994, 0.083, 0.6456]}, "method": {"name": "DD-RSH-CAM supercell at one k-point, with the atoms held where r²SCAN+rVV10 left them after a search in PBEsol, and corrected for its size", "program": "VASP 6.6.1, with our DFT code for the band gap and the permittivities, and pydefect 0.10.1 for the correction", "known_error": "Seven anion vacancies' levels were 0.2 eV from measured ones on average."}, "notes": ["Charges from +2 to −2 were calculated, in a supercell of 50 atoms whose images lie 11.7 Å apart. There, at one mean-value k-point, away from Γ, VASP relaxed 15 defect structures with PBEsol, and then, with r²SCAN+rVV10, the best at each charge that the defect held. A relaxation stops, often at its first step in the second functional, once it is predicted to gain under 4 meV more in the first or 8 meV in the second, and that gain is counted. One that runs out of steps may have up to 50 meV left. The size correction (after Kumagai and Oba) uses a static permittivity of 10.7 to 13.4 by axis. Of three sites it is on the one that is lowest at a charge of +2, by 0.39 and 0.61 eV in PBEsol. Its other charges were started only there, and on another site its levels may differ.", "VASP then ran DD-RSH-CAM on four of the defect's structures and on the perfect cell, with the atoms held. Those are the states that were stable in r²SCAN or might become so, and the hybrid hasn't tested any other charge. The valence-band top is the perfect cell's highest level, moved by r²SCAN's step from its k-point to the true top, and the gap of 1.6 eV is DD-RSH-CAM's by our DFT code. These values leave out spin–orbit coupling, which narrows the ground state's gap by 0.15 eV. DD-RSH-CAM's share of exact exchange falls from 100% at short range to 12% at long range, which is the inverse of the crystal's electronic permittivity, and is half way between at 0.4 Å.", "The remaining notes are on the crystal's structure and ground state.", "Without spin–orbit coupling, a narrow gap in r²SCAN+rVV10 of a compound of Sb, Te, Hg or Tl can be too wide as well as too narrow.", "With spin–orbit coupling a gap in r²SCAN+rVV10 is usually too narrow, so it needn't be nearer the real one than the gap without."], "caution": "Some of these results are doubtful; see the notes after them.", "values": {"host_band_gap_eV": 1.6, "stable_charges": [0, -1], "further_charges_may_be_stable": true, "transition_levels": [{"charges": "0/-1", "above_valence_band_eV": 1.55, "below_conduction_band_eV": 0.06}]}, "structure": {"cell": {"a": 7.243, "b": 12.686, "c": 7.218, "beta": 108.55}, "sites": [["Ga", "4a", 0, 0.2505, 0], ["Al", "4a", 0.0284, 0.0866, 0.5042], ["Te", "4a", 0.3623, 0.4225, 0.6183], ["Te", "4a", 0.3894, 0.2375, 0.1119], ["Te", "4a", 0.3994, 0.083, 0.6456]], "relaxed_in": "r²SCAN+rVV10", "starting_structure": "a calculated one, made by putting other elements into a structure from the Materials Project or the Crystallography Open Database and relaxing it with the learned potential PET-OMat"}, "ground_state": {"method": "r²SCAN+rVV10", "program": "our DFT code", "energy_above_hull_meV_per_atom": 2, "magnetic_order": "none"}, "notes_on_the_results": {"notes": ["As the Fermi level rises through the gap, the defect's charge seems to go from 0 to −1. (0/−1) lies 1.55 eV above the valence-band top and 0.06 eV below the conduction-band bottom. No positive state was found to be stable in the gap (though the crossing (+2/0) lies only 0.04 eV inside the valence band).", "Counting from the valence-band top, the study from r²SCAN+rVV10's energies, in HSE06's gap of 1.4 eV, has (0/−1) at 1.36 eV. That puts (0/−1) 0.04 eV below HSE06's conduction-band bottom.", "At a charge of 0, its nearest Al (at first 2.55 Å away) moves about 0.4 Å inwards, and its nearest Ga (at first 2.57 Å away) moves about 0.55 Å inwards. At a charge of −1, with one unpaired electron and 67% of the atoms' spin on one Al, one Ga and two Te, its nearest Al (at first 2.55 Å away) moves about 0.5 Å inwards, and its nearest Ga (at first 2.57 Å away) moves about 0.65 Å inwards.", "The study in r²SCAN has these doubts, which the hybrid hasn't tested. A separate search, for the crystal's doping limits, found this defect lower, with a formation energy at the valence-band top of 3.98 eV at a charge of −2, though perhaps on another site. So a stable charge or a level may be missing or wrong here.", "The level (0/−1) lies so near the conduction-band bottom that the charge −1 may not be stable."]}, "run_times": {"this_property": ["Our DFT code, r²SCAN DFPT permittivity and Born charges with their ground state (10 atoms, 80 k-points, 7×7×7 k-mesh for the density and further k-points of its own for the field's response): 2.1 min on 16 vCPUs (AMD EPYC).", "Our DFT code, RPA@r²SCAN dielectric matrix at one q-point with its ground state (10 atoms, 3 k-points, 1,311 empty bands, 150 eV screening cutoff): 53 s on 16 vCPUs (Intel Xeon).", "Our DFT code, DD-RSH-CAM single point (10 atoms, 60 k-points): 3.5 min on 16 vCPUs (Intel Xeon).", "Our DFT code, DD-RSH-CAM's screened stand-in single point with band energies (10 atoms, 60 k-points, bands at 4 k-points): 6.4 min on 16 vCPUs (Intel Xeon).", "Our DFT code, r²SCAN single point, 2 runs (10 atoms): 13 s (36 k-points) and 28 s (5×5×5 k-mesh) on 4 vCPUs.", "Our DFT code, r²SCAN single point with band energies (10 atoms, 36 k-points, bands at 79 k-points): 13 s on 16 vCPUs (AMD EPYC).", "Our DFT code, r²SCAN single point with band energies, 3 runs (10 atoms, 36 k-points): from 18 s (bands at 10 k-points) to 29 s (bands at 45 k-points) on 4 vCPUs (AMD EPYC), summing to 69 s.", "Our DFT code, HSE06 single point with band energies (10 atoms, 60 k-points, bands at 4 k-points): 3.8 min on 16 vCPUs (Intel Xeon).", "Our DFT code, r²SCAN single point with band energies (10 atoms, 4×4×4 k-mesh, bands at 4 k-points): 19 s on 4 vCPUs (Intel Xeon).", "Our DFT code, r²SCAN DFPT Γ-point phonons, permittivity and Born charges with their ground state (10 atoms, 80 k-points, 7×7×7 k-mesh for the density and further k-points of its own for the field's response): 6.0 min on 16 vCPUs (Intel Xeon).", "pydefect, finite-size charge corrections, 19 runs: 2 to 3 s each on 4 vCPUs, summing to 42 s.", "Its runs, timed or not, include those on the perfect crystal, and the semilocal search for the defect's structures."]}}